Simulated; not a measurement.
{"formula": "BiAlO3", "space_group": "R3c", "property": "point defect", "of": {"defect": "Bi vacancy"}, "method": {"name": "HSE06 supercell at one k-point, with the atoms held where r²SCAN left them after a search in PBEsol, and corrected for its size", "program": "VASP 6.6.1, with our DFT code for the band gap and the permittivities, and pydefect 0.10.1 for the correction", "known_error": "This sort of defect wasn't checked systematically, but donors' levels deeper than 0.1 eV were 0.3 eV from measured ones on average, and anion vacancies' 0.5 eV; it binds localised holes less deeply than our study in r²SCAN, by up to 2 eV in the widest gaps."}, "notes": ["Charges from +1 to −3 were calculated, in a supercell of 80 atoms whose images lie 10.7 Å apart. There, at one mean-value k-point, away from Γ, VASP relaxed 34 defect structures with PBEsol, and then, with r²SCAN, the best at each charge that the defect held. A relaxation stops, often at its first step in the second functional, once it is predicted to gain under 4 meV more in the first or 8 meV in the second, and that gain is counted. One that runs out of steps may have up to 50 meV left. The size correction (after Kumagai and Oba) uses a static permittivity of 30 to 56 by axis.", "At a charge of −1 or above, the vacancy's holes can bond the anions around it in many ways. So further starting structures brought those anions together, or moved one towards the empty site. The most promising new structures, if any, were also relaxed in r²SCAN, and count where it finds them clearly lower. A still lower one isn't ruled out.", "Each charge's spin was chosen at a k-point that splits degenerate levels, and in PBEsol unless another came close there, so a higher one may be the true one. Only the nearest neighbours are listed, so longer bonds may be left out.", "In such a compound of Bi, HSE06's gap may be too wide as well as too narrow, and the levels' depths err with it.", "The remaining notes are on the crystal's structure and ground state.", "The measured crystal that matches it was made under high pressure, and may be only metastable at normal pressure.", "A real form can lie above another if it is made at high pressure or temperature. DFT can also misrank two forms, as r²SCAN puts rutile above anatase, and hcp Co above bcc.", "With spin–orbit coupling a gap in r²SCAN is usually too narrow, so it needn't be nearer the real one than the gap without."], "caution": "Some of these results are doubtful; see the notes after them.", "values": {"host_band_gap_eV": 4.14, "stable_charges": null, "transition_levels": [{"charges": "+1/-3", "above_valence_band_eV": null, "below_conduction_band_eV": null}]}, "structure": {"cell": {"a": 5.373, "c": 13.358}, "sites": [["Bi", "6a", 0, 0, 0], ["Al", "6a", 0, 0, 0.2241], ["O", "18b", 0.1352, 0.3445, 0.295]], "relaxed_in": "r²SCAN", "starting_structure": "a measured one from the Crystallography Open Database"}, "ground_state": {"method": "r²SCAN", "program": "our DFT code", "energy_above_hull_meV_per_atom": 53, "magnetic_order": "none"}, "notes_on_the_results": {"notes": ["VASP then ran HSE06 on four of the defect's structures and on the perfect cell, with the atoms held. Those are the states that were stable in r²SCAN or might become so, and the hybrid hasn't tested any other charge. The valence-band top is the perfect cell's highest level, moved by r²SCAN's step from its k-point to the true top, and the gap of 4.1 eV is HSE06's by our DFT code. These values leave out spin–orbit coupling, which narrows the ground state's gap by 0.43 eV.", "As the Fermi level rises through the gap, the defect's charge seems to go from +1 to −3. (+1/−3) isn't settled: at a charge of 0, its hole might trap itself in so polar a crystal, and no distortion that would trap it was calculated. The charge of +1 may not be stable at all, since the state at a charge of −2 may lie lower.", "Counting from the valence-band top, the study from r²SCAN's energies, in the same gap, has (+1/−2) unsettled at 0.61 eV; (−2/−3) at 0.72 eV. That study's energy at a charge of −2 isn't plain r²SCAN's, whose self-interaction tends to spread a carrier. The trapped hole's energy is taken from its orbital, as calculated in the same structure without that carrier. Not all of that study's levels are settled.", "At a charge of −3, its 6 nearest O (at first 2.29 to 2.54 Å away) move about 0.15 Å outwards. At a charge of +1, with two unpaired electrons and 76% of the atoms' spin on two O, one O atom nearby moves 2.0 Å, into the empty site, and then has 1 O at 1.29 Å.", "At a charge of +1, HSE06 leaves a force of 1.6 eV/Å, net of any in the perfect cell, on an atom, so that state might gain up to some tenths of an eV by relaxing. With self-interaction taken out, the study in r²SCAN traps a hole 0.72 eV from the valence-band top, at a charge of −2. Methods can differ by half an eV or more on such a carrier, even on one structure.", "These further numbers aren't settled. A state at a charge of −2 isn't counted, since a carrier is bound less than in r²SCAN with its self-interaction taken out. If it is counted, then by HSE06's own states, at +1, −1, −2 and −3, the metastable (−2/−3) lies 0.32 eV above the valence-band top, and (+1/−3) lies 0.56 eV above the valence-band top.", "The remaining notes are on the crystal's structure and ground state.", "Another structure of this formula, one built by analogy with a form of BiGaO₃, in space group Pcca, lies 7 meV per atom below the crystal.", "Without spin–orbit coupling, a wide gap in r²SCAN of an oxide of Bi is typically within about 10% of the measured edge of absorption."]}, "run_times": {"this_property": ["Our DFT code, r²SCAN single point (10 atoms, 108 k-points): 6 s on 4 vCPUs (AMD EPYC).", "Our DFT code, HSE06 single point with band energies (10 atoms, 4×4×4 k-mesh, bands at 1 k-point): 13 s on 16 vCPUs (AMD EPYC).", "Our DFT code, r²SCAN single point with band energies (10 atoms, 196 k-points, bands at 4 k-points): 8 s on 4 vCPUs (AMD EPYC).", "Our DFT code, r²SCAN DFPT Γ-point phonons, permittivity and Born charges with their ground state (10 atoms, 108 k-points, further k-points of its own for the field's response): 13 s on 16 vCPUs (AMD EPYC).", "pydefect, finite-size charge corrections, 48 runs: 2 to 5 s each on 4 vCPUs, summing to 2.1 min.", "Its runs, timed or not, include those on the perfect crystal, and the semilocal search for the defect's structures."]}}